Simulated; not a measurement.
{"formula": "RbGe3As3", "space_group": "Pnma", "property": "point defect", "of": {"defect": "P on As's site", "site": ["As", "4c", 0.1156, 0.25, 0.4164]}, "method": {"name": "HSE06 supercell at one k-point, with the atoms held where r²SCAN+rVV10 left them after a search in PBEsol, and corrected for its size", "program": "VASP 6.6.1, with our DFT code for the band gap and the permittivities, and pydefect 0.10.1 for the correction"}, "notes": ["Charges from +2 to −2 were calculated, in a supercell of 84 atoms whose images lie 10.0 Å apart. There, at one mean-value k-point, away from Γ, VASP relaxed 17 defect structures with PBEsol, and then, with r²SCAN+rVV10, the best at each charge that the defect held. A relaxation stops, often at its first step in the second functional, once it is predicted to gain under 4 meV more in the first or 8 meV in the second, and that gain is counted. One that runs out of steps may have up to 50 meV left. The size correction (after Kumagai and Oba) uses a static permittivity of 9.3 to 14.5 by axis. Of three sites it is on the one that is lowest at a charge of 0, by 0.01 and 0.02 eV in PBEsol. Its other charges were started only there, and on another site its levels may differ.", "VASP then ran HSE06 on one of the defect's structures and on the perfect cell, with the atoms held. Those are the states that were stable in r²SCAN or might become so, and the hybrid hasn't tested any other charge. The valence-band top is the perfect cell's highest level, moved by r²SCAN's step from its k-point to the true top, and the gap of 1.2 eV is HSE06's by our DFT code.", "An electron that might trap itself beside it wasn't sought. Only the nearest neighbours are listed, so longer bonds may be left out."], "caution": "The crystal's structure or ground state is in some doubt; see the notes after the results.", "structure": {"cell": {"a": 9.999, "b": 3.823, "c": 19.118}, "sites": [["Rb", "4c", 0.2265, 0.25, 0.0424], ["Ge", "4c", 0.0181, 0.25, 0.6336], ["Ge", "4c", 0.311, 0.25, 0.342], ["Ge", "4c", 0.4117, 0.25, 0.7446], ["As", "4c", 0.0409, 0.25, 0.8663], ["As", "4c", 0.1156, 0.25, 0.4164], ["As", "4c", 0.2406, 0.25, 0.2209]], "relaxed_in": "r²SCAN+rVV10", "starting_structure": "a calculated one from the Materials Project"}, "values": {"host_band_gap_eV": 1.22, "stable_charges": [0], "transition_levels": []}, "ground_state": {"method": "r²SCAN+rVV10", "program": "our DFT code", "energy_above_hull_meV_per_atom": 0, "magnetic_order": "none"}, "notes_on_the_results": {"notes": ["The defect is neutral at every Fermi level, with no level found in the gap. No positive state was found to be stable in the gap. No negative state was found to be stable in the gap.", "Counting from the valence-band top, the study from r²SCAN+rVV10's energies, in the same gap, has no level in the gap.", "At a charge of 0, it has 3 Ge at 2.32 to 2.44 Å, where As had 3 Ge at 2.42 to 2.52 Å.", "The remaining notes are on the crystal's structure and ground state.", "At its size, the gap in r²SCAN+rVV10 is typically 20 to 40% too narrow, by our tests, and can be under half the real one."], "on_the_method": {"known_error": "This sort of defect wasn't checked systematically, but donors' levels deeper than 0.1 eV were 0.3 eV from measured ones on average, and anion vacancies' 0.5 eV."}}, "run_times": {"this_property": ["Our DFT code, r²SCAN single point (28 atoms, 12 k-points): 31 s on 4 vCPUs (Intel Xeon Platinum 8488C).", "Our DFT code, r²SCAN single point (28 atoms, 72 k-points): 12 s on 16 vCPUs (AMD EPYC).", "Our DFT code, r²SCAN single point with band energies, 2 runs (28 atoms): 16 s (32 k-points, bands at 4 k-points) and 25 s (12 k-points, bands at 46 k-points) on 16 vCPUs (AMD EPYC).", "Our DFT code, r²SCAN single point with band energies, 2 runs (28 atoms, 12 k-points): 27 s (bands at 15 k-points) and 34 s (bands at 7 k-points) on 4 vCPUs (Intel Xeon 6975P-C).", "Our DFT code, HSE06 single point with band energies (28 atoms, 18 k-points, bands at 4 k-points): 6.1 min on 32 vCPUs (AMD EPYC).", "Our DFT code, r²SCAN DFPT Γ-point phonons, permittivity and Born charges with their ground state (28 atoms, 32 k-points, 216-point k-mesh for the density and further k-points of its own for the field's response): 5.0 min on 32 vCPUs (AMD EPYC).", "pydefect, finite-size charge corrections, 12 runs: 2 to 4 s each on 4 vCPUs (AMD EPYC), summing to 34 s.", "Its runs, timed or not, include those on the perfect crystal, and the semilocal search for the defect's structures."]}}